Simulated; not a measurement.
{"formula": "MgPd2Cu", "space_group": "Fm-3m", "property": "optical response and colour of a metal", "method": {"name": "r²SCAN", "program": "dft", "known_error": "In our tests on 21 metals, its reflectance near 633 nm missed the measured one by 4 percentage points in the median, but by 19 to 28 in copper, TiN and AuAl₂, and in an earlier test by 38 in VN."}, "notes": ["The spectrum is that of independent particles, without local fields or spin–orbit coupling. The free electrons' damping isn't calculated, but taken as 0.1 eV. The transitions between bands are smeared by 0.1 eV, and their lifetimes, which would smooth peaks and dips, are left out.", "A reflectance is a flat surface's at normal incidence, and the colour is that of its mirror reflection in daylight. They and ε are means over polarisations. The film is free-standing and has that mean ε, and the sunlight is AM1.5G. The sphere is far smaller than the wavelength, and a value for a range is a mean over photon energy.", "r²SCAN puts the filled d bands of Cu too high, so any transitions from them begin too low, in a true metal by some tenths of an eV.", "The lowest plasmon is taken as the first energy at which ε₁ rises through zero with an ε₂ under 2, or under 5 if that zero is sharp. The strongest peak of energy loss can lie far higher. Over 8 eV ε₁ often grazes zero, so the plasmon can be many eV wide, and another zero could have counted. Its energy hasn't been tested against measurement."], "structure": {"cell": {"a": 6.104}, "sites": [["Mg", "4a", 0, 0, 0], ["Pd", "8c", 0.25, 0.25, 0.25], ["Cu", "4b", 0.5, 0.5, 0.5]], "relaxed_in": "r²SCAN", "starting_structure": "a calculated one from the Open Quantum Materials Database"}, "values": {"unscreened_plasma_energy_of_free_electrons_eV": 5.76, "lowest_plasmon_eV": 15.6, "interband_onset_eV": null, "reflectance_percent": {"450 nm": 53, "550 nm": 59, "633 nm": 65, "650 nm": 66}, "permittivity_at_633_nm": {"ε1": -9.7, "ε2": 15}, "interband_ε2": {"0.5 eV": 15, "0.75 eV": 32, "1 eV": 31, "1.25 eV": 28, "1.5 eV": 29, "2 eV": 14, "3 eV": 9.8, "5 eV": 5.8}, "plasmonic_quality_−ε1/ε2_at_633_nm": 0.65, "colour_CIELAB": {"L*": 82, "a*": 2, "b*": 6, "C*": 6}, "sunlight_absorbed_by_an_opaque_piece_percent": 35, "daylight_through_a_10_nm_film_percent": 31, "absorption_of_a_small_sphere_in_water_um2_per_um3": {"400 to 700 nm": 22, "700 to 1350 nm": 4.7}, "mean_interband_ε2_from_800_to_2500_nm": 28}, "ground_state": {"method": "r²SCAN", "program": "dft", "energy_above_hull_meV_per_atom": 0, "magnetic_order": "none"}, "notes_on_the_results": {"notes": ["The mean ε₁ first rises through zero at 7.18 eV, but with an ε₂ of 2.0 that is too damped to count as a plasmon. With such a loss a zero counts only if its width is under a fifth of its energy, and this one's width is 2.74 eV. The lowest zero that is sharp, or has little loss, is the plasmon at 15.60 eV.", "Up to 8 eV, the mean ε₂ of the transitions between bands has a local peak of 34 at 0.9 eV. It is already over 1 at 0.3 eV, the lowest energy that is looked at, so no onset is given. A clear window, in which it stays under 1 just above the plasmon, is looked for only where the plasmon lies under 5 eV.", "The absorption of a small sphere of it in water has no strong, clear peak between 0.5 and 5 eV, but rises to 80 μm² per μm³ by 5 eV. The sphere's plasmon needs ε₁ near −3.5 and a small ε₂."]}, "run_times": {"this_property": ["r²SCAN single point with independent-particle optics (4 atoms, 1,024 k-points, 29 empty bands): 76 s on 4 vCPUs (AMD EPYC)."]}}